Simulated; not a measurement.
{"formula": "La4Pd12Ag", "space_group": "Im-3m", "property": "electric field gradients and quadrupole couplings", "method": {"name": "r²SCAN", "program": "our DFT code", "known_error": "In our tests on 74 crystals, 83 quadrupole couplings of various elements lay typically 10% from the measured ones, and within 25% four times in five, though small ones can be far off."}, "notes": ["The gradients are for atoms at rest. Vzz is the tensor's principal value of largest size. A coupling is the size of eQVzz/h, for the isotope's tabulated quadrupole moment Q (Stone, IAEA, INDC(NDS)-0833, 2021). A site's number counts its element's sites in the structure's order."], "caution": "Some of these results are doubtful; see the notes after them.", "values": {"sites": {"La": {"Vzz_1e21_V_per_m2": -0.99, "asymmetry": 0.0, "Vzz_axis": "along ⟨111⟩", "isotope": "139La", "quadrupole_coupling_size_MHz": 4.91, "highest_NQR_line_MHz": 1.05}, "Pd1": {"Vzz_1e21_V_per_m2": -11.3, "asymmetry": 0.0, "isotope": "105Pd", "quadrupole_coupling_size_MHz": 180, "highest_NQR_line_MHz": 54.0}, "Pd2": {"Vzz_1e21_V_per_m2": -8.79, "asymmetry": 0.0, "isotope": "105Pd", "quadrupole_coupling_size_MHz": 140, "highest_NQR_line_MHz": 42.1}, "Ag": {"Vzz_1e21_V_per_m2": 0.0}}}, "structure": {"cell": {"a": 8.658}, "sites": [["La", "8c", 0.25, 0.25, 0.25], ["Pd", "12d", 0.25, 0, 0.5], ["Pd", "12e", 0.3034, 0, 0], ["Ag", "2a", 0, 0, 0]], "relaxed_in": "r²SCAN", "starting_structure": "a calculated one from the Alexandria database"}, "ground_state": {"method": "r²SCAN", "program": "our DFT code", "energy_above_hull_meV_per_atom": 9, "magnetic_order": "none"}, "notes_on_the_results": {"notes": ["At La, a coarser mesh of k-points changes the gradient by 20%.", "Among the atoms of La, Vzz lies along 4 different directions.", "The gradient at Pd1 and Pd2 is what is left of large parts that cancel. In our repeats of gradients over 0.3 × 10²¹ V/m² that passed our other checks, our DFT code's and VASP's sizes differed by over a quarter at 3 of 36 sites of Pd and 12 of 55 of Pt.", "At Pd1 and Pd2, a coarser mesh of k-points may change the gradient by up to a quarter, or by 0.04 × 10²¹ V/m² where it is small."]}, "run_times": {"this_property": ["Our DFT code, r²SCAN single point with electric field gradients (17 atoms, 9×9×9 k-mesh): 11 s on 16 vCPUs (AMD EPYC).", "Our DFT code, r²SCAN single point with electric field gradients (17 atoms, 7×7×7 k-mesh): 14 s on 4 vCPUs (AMD EPYC).", "Together these used 3.9 vCPU-minutes."]}}